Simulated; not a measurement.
{"formula": "Tl3Np3GeS8", "space_group": "R-3m", "property": "relaxed structure and formation energy", "method": {"name": "r²SCAN+rVV10", "program": "dft", "known_error": "On compounds of Pa to Cm in our tests, with or without rVV10, it missed over 50 measured formation enthalpies by 0.07 to 0.08 eV per atom and 147 volumes by 2.2% on average."}, "notes": ["A learned potential took the relaxation's first steps, and DFT finished it. No distortion of lower symmetry was looked for, except any that an order of spins or orbitals brings, so the crystal may be unstable against one.", "The hull is built from a list of measured and predicted phases of these elements, in the same method. Most of those were relaxed by a learned potential and then loosely by DFT, which in a few left the potential's cell as it was.", "In our tests the cohesive energies of Th to Cm missed by up to 1 eV per atom.", "Without spin–orbit coupling, which lowers free atoms of Tl, Pb, Bi and Po, the cohesive energy is too high.", "A label such as S1 counts that element's sites, in the structure's order.", "Our list of phases has no other structure of this formula, so none was compared.", "A partly filled 5f shell has several states in r²SCAN, and a calculation can end in one that is up to 0.1 eV per atom above the lowest, with another gap and another ranking of the magnetic orders.", "The moments on neptunium are the spins alone, without the orbital moment, which opposes the spin and is usually as large or larger. The real moments on neptunium, and their order, may be quite different, or they may vanish.", "Neptunium has no stable isotope, so this crystal is radioactive.", "r²SCAN+rVV10 can choose the wrong magnetic order, or give one to a crystal that really has none."], "caution": "Some of these results are doubtful; see the notes after them.", "structure": {"cell": {"a": 8.051, "c": 22.003}, "sites": [["Tl", "9d", 0.5, 0, 0.5], ["Np", "9e", 0.5, 0, 0], ["Ge", "3a", 0, 0, 0], ["S", "6c", 0, 0, 0.2658], ["S", "18h", 0.167, 0.833, 0.6028]], "relaxed_in": "r²SCAN+rVV10", "before_relaxation": {"source": "a calculated one from the Alexandria database", "space_group": "R-3m", "cell": {"a": 8.036, "c": 22.352}, "sites": [["Tl", "9d", 0.5, 0, 0.5], ["Np", "9e", 0.5, 0, 0], ["Ge", "3a", 0, 0, 0], ["S", "6c", 0, 0, 0.2685], ["S", "18h", 0.1647, 0.8353, 0.6042]]}}, "values": {"formation_energy_eV_per_atom": -1.231, "energy_above_hull_meV_per_atom": 97, "cohesive_energy_eV_per_atom": 4.6, "band_gap_eV": 0.27, "density_g_per_cm3": 6.67, "volume_Å3_per_atom": 27.45, "magnetic_order": "ferromagnetic", "kind_of_order_is_decided_in_this_method": false, "net_moment_μB_per_formula_unit": 10.0, "dimensions_of_bonding": 3, "is_polar": false, "nearest_neighbours_Å": {"Ge–S": 2.71, "Np–S": 2.72, "Tl–S": 3.19}, "neighbours": {"Tl": "6 S (2 at 3.19 and 4 at 3.24 Å) [TlS₆ octahedron, angles 77 to 103°]", "Np": "6 S (4 at 2.72 and 2 at 2.76 Å) [NpS₆ octahedron, angles 84 to 96°]", "Ge": "6 S at 2.71 Å [GeS₆ octahedron, angles 84 to 96°]", "S1": "3 Np at 2.76 Å and 3 Tl at 3.19 Å", "S2": "1 Ge at 2.71 Å, 2 Np at 2.72 Å and 2 Tl at 3.24 Å"}, "lowest_mixture_of_other_formulas": [{"formula": "Np3S5", "space_group": "Pnma", "share_of_atoms": 0.533, "formation_energy_eV_per_atom": -2.07, "structure_is_from": "the Materials Project"}, {"formula": "Tl4GeS4", "space_group": "Cc", "share_of_atoms": 0.45, "formation_energy_eV_per_atom": -0.496, "structure_is_from": "the Materials Project"}, {"formula": "Ge", "share_of_atoms": 0.017}], "energy_above_that_mixture_meV_per_atom": 97}, "notes_on_the_results": {"notes": ["Through its 6 S, Tl shares edges with 4 Tl, 4 Np and 2 Ge, and corners with 6 Np. Through its 6 S, Np shares edges with 4 Tl, 4 Np and 2 Ge, and corners with 6 Tl. Through its 6 S, Ge shares edges with 6 Tl and 6 Np.", "The formation energy is relative to hcp Tl, α-Np, diamond Ge and orthorhombic S₈.", "The magnetic order is undecided, since an order that lay near or below parallel spins in rougher runs has no final run on this structure.", "A distortion to a lower symmetry strains the crystal by up to 0.4% and shifts atoms by up to 0.05 Å, which is averaged out in the structure that is given. Before that averaging, 1/3 of Np has 6 S (4 at 2.76 and 2 at 2.78 Å) and 2/3 has 6 S at 2.67 to 2.75 Å.", "Whether the band gap is direct is left open, since the calculated cell, of 30 atoms, is nearly 2 copies of a smaller one, whose bands it folds together. r²SCAN puts the filled 5f levels of neptunium too high and the empty ones too low, so the real gap may be much wider than r²SCAN's. The calculation leaves out spin–orbit coupling, which may narrow or close its gap. In our tests on 202 insulators with thallium, it took 0.15 eV off the gap in the median, and up to 1.0.", "Its bands and formation energy have no values with spin–orbit coupling, since the further runs for that didn't find the crystal's gap again, even without the coupling. In r²SCAN+rVV10 their gaps are 0.10 eV with it and none without it, on their own k-mesh."]}, "run_times": {"relaxation_and_ground_state": ["The learned potential PET-OMat, first guess at the structure, which DFT may not use (15 atoms): 11 s on 4 vCPUs (AMD EPYC).", "r²SCAN+rVV10 single point (15 atoms, 25 k-points, spin-polarised): 5.8 min on 4 vCPUs (Intel Xeon).", "r²SCAN+rVV10 single point, 9 runs (spin-polarised): from 61 s (15 atoms, 5×5×5 k-mesh, light settings) to 18 min (30 atoms, 64 k-points, light settings) on 16 vCPUs (Intel Xeon), summing to 59 min.", "r²SCAN+rVV10 single point (30 atoms, 64 k-points, spin-polarised, light settings): 12 min on 32 vCPUs (Intel Xeon).", "r²SCAN+rVV10 relaxation, 5 runs (spin-polarised): from 3.8 min (15 atoms, 6×6×6 k-mesh, 2 steps) to 82 min (30 atoms, 120 k-points, 6 steps) on 16 vCPUs (Intel Xeon), summing to 3.3 h.", "r²SCAN+rVV10 relaxation, 3 runs (30 atoms, spin-polarised): from 20 min (24 k-points, 7 steps) to 48 min (24 k-points, 8 steps) on 32 vCPUs (Intel Xeon), summing to 89 min.", "r²SCAN+rVV10 single point, with its SCF unconverged (15 atoms, 5×5×5 k-mesh, spin-polarised, light settings): 4.0 min on 16 vCPUs (Intel Xeon).", "r²SCAN+rVV10 relaxation, with its SCF unconverged, 3 runs (30 atoms, spin-polarised): from 7.9 min to 13 min (both of those: 24 k-points) on 16 vCPUs (Intel Xeon), summing to 30 min.", "r²SCAN+rVV10 single point with band energies, 5 runs (30 atoms, spin-polarised): from 9.2 min (18 k-points, bands at 17 k-points) to 41 min (120 k-points, bands at 38 k-points) on 16 vCPUs (Intel Xeon), summing to 2.5 h.", "r²SCAN+rVV10+SOC single point with band energies (30 atoms, 18 k-points, bands at 17 k-points): 64 min on 16 vCPUs (Intel Xeon).", "Together these used 189 vCPU-hours."]}}